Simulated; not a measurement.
{"formula": "K2Na2NpS4", "space_group": "C2/m", "property": "Mössbauer parameters", "of": {"nucleus": "237Np"}, "method": {"name": "r²SCAN+rVV10", "program": "dft", "known_error": "In our tests its isomer shifts missed 6 measured ones by 6 mm/s on average, of a range of 92."}, "notes": ["The parameters are for atoms at rest. They are calculated with harder PAW data than usual. Velocities are for the γ ray of 59.54 keV. The coupling is eQVzz, for the ground level's tabulated quadrupole moment Q of +3886 mb (Stone, IAEA, INDC(NDS)-0833, 2021).", "The isomer shift is against NpAl₂, from the density at the nucleus by a straight line that is fitted to the measured shifts of 6 sites. So few sites, of which only one is in a metal, make the known error itself unsure. The one of Np(VI) was missed by 16 mm/s when it was left out of the fit. We haven't compared this nucleus's calculated couplings with measured ones.", "Spin–orbit coupling is left out, which can move the gradients at and beside Np. In our tests it moved some heavy elements' by next to nothing, and Bi's in Bi₂Se₃ by over half.", "The gradients are those of the magnetic state, whose order, uneven filling of the orbitals or slight distortion can give a site a gradient or an asymmetry that the structure's symmetry forbids.", "The remaining notes are on the crystal's structure and ground state.", "A partly filled 5f shell has several states in r²SCAN, and a calculation can end in one that is up to 0.1 eV per atom above the lowest, with another gap and another ranking of the magnetic orders.", "The ground state's moments on neptunium are the spins alone, without the orbital moments that spin–orbit coupling brings. The real moments on neptunium, and their order, may be quite different, or they may vanish.", "r²SCAN puts the filled 5f levels of neptunium too high and the empty ones too low, so the real gap may be much wider than r²SCAN's.", "With spin–orbit coupling a gap in r²SCAN+rVV10 is usually too narrow, so it needn't be nearer the real one than the gap without.", "r²SCAN+rVV10 can choose the wrong magnetic order, or give one to a crystal that really has none."], "structure": {"cell": {"a": 14.66, "b": 4.217, "c": 10.437, "beta": 127.42}, "sites": [["K", "4i", 0.1769, 0, 0.7948], ["Na", "4i", 0.3518, 0, 0.6184], ["Np", "2a", 0, 0, 0], ["S", "4i", 0.2096, 0, 0.2855], ["S", "4i", 0.4333, 0, 0.101]], "relaxed_in": "r²SCAN+rVV10", "starting_structure": "a calculated one from the Alexandria database"}, "values": {"sites": {"Np": {"isomer_shift_mm_per_s": -2, "quadrupole_coupling_mm_per_s": null}}}, "ground_state": {"method": "r²SCAN+rVV10", "program": "dft", "energy_above_hull_meV_per_atom": 60, "magnetic_order": "antiferromagnetic"}, "notes_on_the_results": {"notes": ["At Np the calculation gives a quadrupole coupling eQVzz of +30.84 mm/s, from Vzz = +15.8 at 88° to its shortest bond (to S) and η = 0.15, with Vzz in 10²¹ V/m².", "No quadrupole coupling is given as a value, since the f shell may be partly filled, and this calculation can't be relied on for which of its orbitals are filled.", "No hyperfine field is given, since at Np it usually comes mostly from the 5f electrons' orbital moment, which needs spin–orbit coupling."]}, "run_times": {"this_property": ["r²SCAN+rVV10 single point with electric field gradients (18 atoms, 96 k-points, spin-polarised, 800 eV cutoff): 22 min on 32 vCPUs (Intel Xeon)."]}}